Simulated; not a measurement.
{"formula": "TlCu2PdBr8", "space_group": "P2/m", "property": "magnetic ground state among collinear orders", "method": {"name": "r²SCAN+rVV10", "program": "dft", "known_error": "On oxides and halides that come out as metals without a U in our tests, it told rightly whether a magnet has a net moment or is an antiferromagnet in 25 of 44, and gave moments to 32 of 38 that have no magnetic order. Its competing phases and elements may have used any of our builds. Put on one zero, their energies agreed within 0.13 meV per atom in nine of ten, but about one magnetic run in fifty ended in another state."}, "notes": ["The moments are spins alone, and a site's is that within a sphere whose radius is about 0.4 of its atom's shortest bond.", "A label such as Br1 counts that element's sites, in the structure's order.", "The values with spin–orbit coupling rest on a further run, with no atom moved and the spins started along c. All the others leave it out.", "r²SCAN binds monovalent Cu in halides too weakly against divalent Cu and the metal, by 0.3 to 0.5 eV for each Cu atom in our tests against measurement. So it makes the real CuCl, CuBr and CuI unstable, and halides with less Cu too stable.", "Without a U, r²SCAN+rVV10 can turn an insulating oxide or halide with moments into a metal.", "r²SCAN+rVV10 can give a metal moments that are too large, or that the real one lacks, and can choose the wrong order."], "caution": "Some of these results are doubtful; see the notes after them.", "structure": {"cell": {"a": 6.231, "b": 7.434, "c": 6.939, "beta": 91.52}, "sites": [["Tl", "1a", 0, 0, 0], ["Cu", "2l", 0.5, 0.2608, 0.5], ["Pd", "1b", 0, 0.5, 0], ["Br", "2m", 0.2945, 0, 0.3492], ["Br", "2n", 0.2798, 0.5, 0.357], ["Br", "4o", 0.2358, 0.2761, 0.8475]], "relaxed_in": "r²SCAN+rVV10", "starting_structure": "a calculated one from the Alexandria database"}, "values": {"magnetic_order": "antiferromagnetic", "kind_of_order_is_decided_in_this_method": true, "net_moment_μB_per_formula_unit": 0.0, "site_moments_μB": {"Cu": [0.28, -0.28], "Br1": [0.07, -0.07], "Br2": [0.11, -0.11]}, "with_spin_orbit": {"sizes_of_spin_moments_μB": {"Cu": 0.28}}, "without_it_on_the_same_k_points": {"sizes_of_spin_moments_μB": {"Cu": 0.28}}, "list_of_orders": [{"order": "the ground state's order (spins opposed in none of the Cu–Cu pairs at 3.56 Å, none at 3.88 Å, none at 6.23 Å and all at 6.94 Å)", "energy_meV_per_magnetic_atom": -8.8}, {"order": "spins opposed in none of the Cu–Cu pairs at 3.56 Å, none at 3.88 Å, all at 6.23 Å and all at 6.94 Å", "energy_meV_per_magnetic_atom": -1.9}, {"order": "spins opposed in all of the Cu–Cu pairs at 3.56 Å, none at 3.88 Å, none at 6.23 Å and all at 6.94 Å", "energy_meV_per_magnetic_atom": -0.6}, {"order": "parallel spins", "energy_meV_per_magnetic_atom": 0}]}, "ground_state": {"method": "r²SCAN+rVV10", "program": "dft", "energy_above_hull_meV_per_atom": 84}, "notes_on_the_results": {"notes": ["By their coarse meshes of k-points, the list's energies can be several meV off.", "The crystal's strongest bonds, judged by their lengths, formed layers before its relaxation, and now form a three-dimensional network.", "Spins are parallel out to 6.23 Å, and opposed in all of the Cu–Cu pairs at 6.94 Å and in none at 7.17 Å. The spins form alternating (001) layers, 6.9 Å apart.", "This is the lowest state found from 16 collinear starts. The list's distances and energies, per Cu, are from rougher runs with fewer k-points, on the structure relaxed from parallel spins. With the full k-points, and relaxed only where that promised a gain, this state lies 8.3 meV per Cu below parallel spins. Relaxing this order promised next to no gain, so its structure is the one to which the parallel start relaxed. The list leaves out further states, from +30 up."]}}